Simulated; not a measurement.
{"formula": "Ti7NbN8", "space_group": "Fm-3m", "property": "dilute substitutional solute", "of": {"solute": "Ni"}, "method": {"name": "r²SCAN supercell, relaxed in a fixed cell and corrected for its strain", "program": "dft", "known_error": "In pure non-magnetic metals, plain r²SCAN missed 22 measured heats of solution by 0.13 eV on average and up to 0.5, 32 changes of volume by 0.6 Å³ and up to 3.8, with transition metals' the worst, and 18 bindings with a vacancy by 0.07 eV and up to 0.2, and all three heats at saturation were 0.3 to 0.7 eV too high; no compound was checked."}, "notes": ["One atom of Ni took the place of one of Nb or Ti or N in a supercell of 96 atoms that repeats every 10.4 Å, and the atoms were relaxed in the fixed cell. Each of five unlike sites was calculated.", "No site between the atoms was calculated. Each relaxation kept its starting symmetry, so a lower form with less would have been missed. Zero-point motion and the entropy of vibrations are left out.", "An element's sites are numbered in the order in which the structure lists them."], "values": {"replaces": "Nb", "heat_of_solution_from_its_element_eV": 0.88, "chemical_potential_of_the_replaced_atom_for_that_heat_from_its_element_eV": -1.65, "heat_of_solution_at_saturation_eV": 0.88, "change_of_volume_Å3_per_solute_atom": -3.4, "solute_moment_μB": 1.4}, "structure": {"cell": {"a": 8.515}, "sites": [["Ti", "4a", 0, 0, 0], ["Ti", "24d", 0, 0.25, 0.25], ["Nb", "4b", 0.5, 0.5, 0.5], ["N", "8c", 0.25, 0.25, 0.25], ["N", "24e", 0.2461, 0, 0]], "relaxed_in": "r²SCAN", "starting_structure": "an ordered model of a disordered alloy, made by putting other elements into a structure from the Materials Project or the Crystallography Open Database and relaxing it with the learned potential PET-OMat"}, "ground_state": {"method": "r²SCAN", "program": "dft", "energy_above_hull_meV_per_atom": 27, "magnetic_order": "none"}, "notes_on_the_results": {"notes": ["Its heat of solution on Nb is 0.88 eV, counted from ferromagnetic fcc Ni (space group Fm-3m). That is for the growth of the host that favours the solute most, with a chemical potential, counted from the element at 0 K, of −1.65 eV for Nb, in equilibrium with N₂ gas at 1000 K and 1 bar and solid TiN from the Materials Project. It would be 1.34 eV on Ti2, 1.49 eV on Ti1, 3.02 eV on N1 and 3.07 eV on N2, in the growth that favours each. So those differences aren't site preferences. In a growth in which the host is poorest in Nb, the Ni prefers the site of Nb to that of Ti2 by 0.46 eV. In a growth in which the host is poorest in Ti, the Ni prefers the site of Nb to that of Ti2 by 0.46 eV. In a growth in which the host is poorest in N, the Ni prefers the site of Nb to that of Ti2 by 0.46 eV. None of the compounds of Ni that were calculated would form first in that growth, so the heat at saturation is the same. The higher that is, the less dissolves. The host lies 27 meV per atom above its competing phases, which set the chemical potentials. Its own atoms' are on average that much higher, and one element's may be several times that, which would shift the heats.", "Relaxing moves the nearest atoms: 6 N by 0.03 Å inwards on average. By the cell's stress and the host's bulk modulus, each atom of Ni would shrink the crystal by 3.4 Å³, or 35% of a mean atom's volume. The Ni has a moment of 1.44 μB. A real solute's may fluctuate or be screened, which this calculation can't show, and its size and heat depend on it. The cell has a net moment of 1.93 μB, along the solute's."]}, "run_times": {"this_property": ["Choice of a supercell: 2 s on 16 vCPUs (AMD EPYC).", "r²SCAN single point, 3 runs (16 atoms, 1,080 k-points): 63 to 65 s each on 4 vCPUs (AMD EPYC), summing to 3.2 min.", "r²SCAN single point, 10 runs (96 atoms): from 1.7 min (3×3×3 k-mesh, spin-polarised) to 13 min (180 k-points, spin-polarised) on 16 vCPUs (AMD EPYC), summing to 51 min.", "r²SCAN relaxation in a fixed cell, 17 runs (96 atoms, 3×3×3 k-mesh): from 40 s (4 steps) to 6.3 min (spin-polarised, 7 steps) on 16 vCPUs (AMD EPYC), summing to 48 min.", "Together these used 27 vCPU-hours.", "Its runs, timed or not, include those on the perfect crystal, but not any shared ones behind its elements' energies and its competing phases."]}}